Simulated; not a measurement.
{"formula": "RhPt3Sn2", "space_group": "Pmc2_1", "property": "plasma frequency and Fermi velocity", "method": {"name": "r²SCAN", "program": "The DFT code and BoltzTraP2 26.3.1", "known_error": "In our tests on 28 metals, its plasma frequencies missed the measured ones by 13% in the median and were mostly too high, most of all in the magnets Fe and FeSn, at 1.7 and 2.6 times the measured."}, "notes": ["BoltzTraP2 interpolated the bands from 1152 irreducible k-points. The sums over the Fermi surface are at 300 K, without spin–orbit coupling. The plasma frequency is Drude's, unscreened. All electrons are taken to have one mean free path λ, which isn't calculated. Correlations that make electrons heavier are left out."], "values": {"plasma_frequency_eV": 3.53, "rms_fermi_velocity_1e5_m_per_s": 5.0, "resistivity_times_mean_free_path_1e-16_ohm_m2": 21.0, "lowest_plasma_frequency_eV": 2.77, "highest_plasma_frequency_eV": 3.89, "resistivity_times_mean_free_path_along_best_axis_1e-16_ohm_m2": 16.6, "resistivity_times_mean_free_path_along_worst_axis_1e-16_ohm_m2": 32.2}, "structure": {"cell": {"a": 4.004, "b": 8.431, "c": 6.004}, "sites": [["Rh", "2a", 0, 0.0387, 0], ["Pt", "2a", 0, 0.3335, 0.4525], ["Pt", "2b", 0.5, 0.171, 0.709], ["Pt", "2b", 0.5, 0.4573, 0.1679], ["Sn", "2a", 0, 0.3447, 0.8997], ["Sn", "2b", 0.5, 0.1424, 0.2673]], "relaxed_in": "r²SCAN", "starting_structure": "a calculated one from the Alexandria database"}, "ground_state": {"method": "r²SCAN", "program": "dft", "energy_above_hull_meV_per_atom": 77, "magnetic_order": "none"}, "notes_on_the_results": {"notes": ["The plasma frequency is 3.89 eV along a, 3.82 along b and 2.77 along c, with a root mean square of 3.53. On their own k-mesh, these sums have 0.32 states per eV and atom at the Fermi level.", "The resistivity times λ is 16.6 × 10⁻¹⁶ Ω m² along a, 19.4 along b and 32.2 along c, with a harmonic mean of 21.0."]}, "run_times": {"this_property": ["r²SCAN single point with band energies, 8 runs (12 atoms, 240 k-points): from 20 s (bands at 75 k-points) to 70 s (bands at 320 k-points) on 16 vCPUs, summing to 4.9 min.", "BoltzTraP2, band interpolation and Boltzmann transport, 4 runs (12 atoms, 6 bands): from 5 s (75 irreducible k-points) to 11 s (1,152 irreducible k-points) on 4 vCPUs (AMD EPYC), summing to 30 s.", "Together these used 81 vCPU-minutes."]}}